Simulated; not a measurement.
{"formula": "TlSnAsSe3", "space_group": "P2_1/m", "property": "Bader charges", "method": {"name": "r²SCAN+rVV10, with Bader's analysis of the density", "program": "our DFT code", "known_error": "In our tests on over 100 crystals, our DFT code's and VASP's mean charges of an element differed by 0.01 e in the median, and by about 0.3 e at most, in perchlorates, where our DFT code's match a calculation with all the electrons."}, "notes": ["Sites are numbered by element in the order of the structure's list, and are given only where an element's atoms differ by 0.05 e or more.", "A Bader charge is not an oxidation state: in a salt it's usually smaller, and in an alloy it also counts how the atoms share the space.", "Our own script averages the atoms' charges, and gives any maximum of the density on a bond between two like atoms of a non-metal or metalloid to those atoms.", "The values leave out spin–orbit coupling.", "The remaining notes are on the crystal's structure and ground state.", "The ground state's two gaps alone don't show whether spin–orbit coupling has inverted the bands.", "With spin–orbit coupling a gap in r²SCAN+rVV10 is usually too narrow, unless the bands are inverted, so it needn't be nearer the real one than the gap without."], "caution": "The crystal's structure or ground state is in some doubt; see the notes after the results.", "values": {"mean_charges_e": {"Tl": 0.54, "Sn": 0.88, "As": 0.64, "Se": -0.69}, "charges_of_unlike_sites_e": {"Se1": -0.82, "Se2": -0.67, "Se3": -0.57}, "mean_basin_volumes_Å3": {"Tl": 29.3, "Sn": 24.9, "As": 17.9, "Se": 28.5}}, "structure": {"cell": {"a": 8.067, "b": 4.004, "c": 9.809, "beta": 95.61}, "sites": [["Tl", "2e", 0.0891, 0.25, 0.1624], ["Sn", "2e", 0.7522, 0.25, 0.4928], ["As", "2e", 0.434, 0.25, 0.8386], ["Se", "2e", 0.1273, 0.25, 0.6633], ["Se", "2e", 0.4561, 0.25, 0.3138], ["Se", "2e", 0.6969, 0.25, 0.0087]], "relaxed_in": "r²SCAN+rVV10", "starting_structure": "a calculated one from the Alexandria database"}, "ground_state": {"method": "r²SCAN+rVV10", "program": "our DFT code", "energy_above_hull_meV_per_atom": 60, "magnetic_order": "none"}, "notes_on_the_results": {"notes": ["The remaining notes are on the crystal's structure and ground state.", "In r²SCAN+rVV10, a gap as narrow as this crystal's is often half the real one, or less."]}, "run_times": {"this_property": ["Our DFT code, r²SCAN+rVV10 single point with Bader charges (12 atoms, 120 k-points): 16 s on 16 vCPUs (Intel Xeon)."]}}